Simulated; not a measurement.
{"formula": "Ca3AlN3", "space_group": "P2_1/c", "property": "point defect", "of": {"defect": "N on Al's site"}, "method": {"name": "HSE06 supercell at one k-point, with the atoms held where r²SCAN left them after a search in PBEsol, and corrected for its size", "program": "VASP 6.6.1, with our DFT code for the band gap and the permittivities, and pydefect 0.10.1 for the correction"}, "notes": ["Charges from +2 to −4 were calculated, in a supercell of 112 atoms whose images lie 12.2 Å apart. There, at one mean-value k-point, away from Γ, VASP relaxed 30 defect structures with PBEsol, and then, with r²SCAN, the best at each charge that the defect held. A relaxation stops, often at its first step in the second functional, once it is predicted to gain under 4 meV more in the first or 8 meV in the second, and that gain is counted. One that runs out of steps may have up to 50 meV left. The size correction (after Kumagai and Oba) uses a static permittivity of 15 to 22 by axis.", "Each charge's spin was chosen at a k-point that splits degenerate levels, and in PBEsol unless another came close there, so a higher one may be the true one. Only the nearest neighbours are listed, so longer bonds may be left out.", "The remaining notes are on the crystal's structure and ground state.", "The gap in r²SCAN is typically 20 to 30% too narrow, by our tests."], "caution": "Some of these results are doubtful; see the notes after them.", "values": {"host_band_gap_eV": 3.64, "stable_charges": null, "transition_levels": [{"charges": "+2/-2", "above_valence_band_eV": null, "below_conduction_band_eV": null}, {"charges": "-2/-3", "above_valence_band_eV": 2.57, "below_conduction_band_eV": 1.08}, {"charges": "-3/-4", "above_valence_band_eV": 2.85, "below_conduction_band_eV": 0.79}]}, "structure": {"cell": {"a": 6.854, "b": 6.099, "c": 9.761, "beta": 93.83}, "sites": [["Ca", "4e", 0.076, 0.1419, 0.1495], ["Ca", "4e", 0.3529, 0.7175, 0.8047], ["Ca", "4e", 0.3729, 0.2069, 0.9238], ["Al", "4e", 0.1601, 0.5904, 0.0601], ["N", "4e", 0.1033, 0.0389, 0.3823], ["N", "4e", 0.2585, 0.6242, 0.5288], ["N", "4e", 0.3397, 0.0685, 0.6762]], "relaxed_in": "r²SCAN", "starting_structure": "a calculated one from the Materials Project"}, "ground_state": {"method": "r²SCAN", "program": "our DFT code", "energy_above_hull_meV_per_atom": 0, "magnetic_order": "none"}, "notes_on_the_results": {"notes": ["VASP then ran HSE06 on eight of the defect's structures and on the perfect cell, with the atoms held. Those are the states that were stable in r²SCAN or might become so, and the hybrid hasn't tested any other charge. The valence-band top is the perfect cell's highest level, moved by r²SCAN's step from its k-point to the true top, and the gap of 3.6 eV is HSE06's by our DFT code.", "The study in r²SCAN has these doubts. The closed shell at a charge of 0 came out unstable beside a stable open one, from whose structure it wasn't started. So a lower form or spin of it may have been missed, and its energy and levels aren't settled. That charge may be the lowest in mid-gap, so the energy there isn't settled. The hybrid ran only on its structures, so a level beside a charge of 0 isn't settled here either.", "As the Fermi level rises through the gap, the defect's charge seems to go from +2 to −2, then −3, then −4. (+2/−2) isn't settled, and came out 1.68 eV above the valence-band top and 1.96 eV below the conduction-band bottom. It takes more than one electron at once (negative U), and there the charge +1 lies 0.11 eV higher, 0 lies 0.56 eV higher and −1 lies 0.04 eV higher. (−2/−3) lies 2.57 eV above the valence-band top and 1.08 eV below the conduction-band bottom. (−3/−4) lies 2.85 eV above the valence-band top and 0.79 eV below the conduction-band bottom.", "Counting from the valence-band top, the study from r²SCAN's energies, in the same gap, has (+2/−1) at 1.54 eV; (−1/−2) at 1.77 eV; (−2/−3) at 2.60 eV; (−3/−4) at 2.79 eV. Not all of that study's levels are settled.", "At a charge of +2, it has 3 N at 1.34 to 1.38 Å, where Al had 4 N at 1.88 to 1.95 Å (of which 1 N is now 3.02 Å away), and lies 0.8 Å off the site, and one N atom has moved 0.7 Å off its site. At a charge of −2, with two unpaired electrons and 80% of the atoms' spin on two N, it has 1 N at 1.29 Å, where Al had 4 N at 1.88 to 1.95 Å (of which 3 N are now 2.94 to 3.77 Å away), and lies 1.8 Å off the site, and one Ca atom has moved 0.7 Å towards the defect's site. At a charge of −3, with one unpaired electron and 81% of the atoms' spin on two N, it has 1 N at 1.36 Å, where Al had 4 N at 1.88 to 1.95 Å (of which 3 N are now 3.06 to 3.77 Å away), and lies 1.9 Å off the site, and one Ca atom has moved 1.1 Å towards the defect's site. At a charge of −4, it has 1 N at 1.44 Å, where Al had 4 N at 1.88 to 1.95 Å (of which 3 N are now 3.11 to 3.76 Å away), and lies 1.9 Å off the site, and one Ca atom has moved 1.2 Å towards the defect's site.", "At a charge of −1, HSE06 leaves a force of 1.2 eV/Å, net of any in the perfect cell, on an atom of a localised state that misses being stable by 0.04 eV, so that state might gain up to some tenths of an eV by relaxing.", "HSE06 often makes so wide a gap too narrow, by a few tenths of an eV or, in the widest, by over 2 eV, so levels may lie further from one edge or both than is given, and one just inside the true gap may be missed."], "on_the_method": {"known_error": "This sort of defect wasn't checked systematically, but donors' levels deeper than 0.1 eV were 0.3 eV from measured ones on average, and anion vacancies' 0.5 eV."}}, "run_times": {"this_property": ["Our DFT code, r²SCAN single point (28 atoms, 24 k-points): 16 s on 4 vCPUs (AMD EPYC).", "Our DFT code, HSE06 single point with band energies (28 atoms, 18 k-points, bands at 6 k-points): 2.1 min on 16 vCPUs (AMD EPYC).", "Our DFT code, r²SCAN single point with band energies (28 atoms, 48 k-points, bands at 4 k-points): 11 s on 16 vCPUs (AMD EPYC).", "Our DFT code, r²SCAN DFPT Γ-point phonons, permittivity and Born charges with their ground state (28 atoms, 24 k-points, further k-points of its own for the field's response): 81 s on 16 vCPUs (AMD EPYC).", "pydefect, finite-size charge corrections, 46 runs: 1 to 6 s each on 4 vCPUs, summing to 2.1 min.", "Its runs, timed or not, include those on the perfect crystal, and the semilocal search for the defect's structures."]}}